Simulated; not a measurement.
{"formula": "BiScS2", "space_group": "P2/c", "property": "lattice thermal conductivity", "of": {"temperature_K": 300}, "method": {"name": "harmonic phonons by finite displacements in r²SCAN+rVV10", "program": "Our DFT code for the forces and phonopy 4.13 for the interpolation, with our own scripts for the force constants and sums", "known_error": "In our tests of r²SCAN, 11 of 136 crystals with a measured structure had an imaginary mode, and in 7 crystals whose lowest mode was at 20i to 73i cm⁻¹, VASP's lay within 9 cm⁻¹ of it."}, "notes": ["The electrons are smeared by 0.15 eV, which weakens any anomaly that comes from the Fermi surface.", "In a metal an imaginary mode can depend on the functional: in our test on a compound without moments, one of about 70i cm⁻¹ in r²SCAN was a real 75 in PBEsol.", "The k-points can move a metal's low modes far: in our tests a denser mesh raised one by half in one metal, and made a large imaginary one real in another.", "Wavevectors q are in the reciprocal axes of the conventional cell.", "The vibrations are calculated without spin–orbit coupling, which can shift them with such heavy atoms."], "caution": "Some of these results are doubtful; see the notes after them.", "structure": {"cell": {"a": 8.655, "b": 3.657, "c": 6.367, "beta": 104.25}, "sites": [["Bi", "2e", 0, 0.1797, 0.25], ["Sc", "2f", 0.5, 0.7474, 0.25], ["S", "4g", 0.3295, 0.2452, 0.3602]], "relaxed_in": "r²SCAN+rVV10", "starting_structure": "a calculated one from the Alexandria database"}, "values": {"conductivity_W_per_m_K": null}, "ground_state": {"method": "r²SCAN+rVV10", "program": "our DFT code", "energy_above_hull_meV_per_atom": 41, "magnetic_order": "none"}, "notes_on_the_results": {"notes": ["No conductivity was calculated, since the Boltzmann equation needs every phonon to be real.", "The imaginary modes weren't calculated again with more k-points, although too few can make one where the bands are steep.", "There are imaginary modes at 4 of the 8 wavevectors that were calculated. The lowest calculated mode is 36i cm⁻¹ at q = (1/2, 1/2, 0). It has 99% of its kinetic energy on Bi, and moves the atoms mostly along b. Bi moves furthest. So the crystal, as calculated, would distort at 0 K, unless zero-point motion prevents it. Heat can make such a structure stable, which harmonic phonons can't show.", "The remaining notes are on the crystal's structure and ground state.", "The crystal's relaxation began in space group P-1 with 8 atoms in the primitive cell, and ended within 0.03 Å of the higher symmetry of space group P2/c."]}, "run_times": {"this_property": ["Our DFT code, r²SCAN+rVV10 single point, 58 runs: from 12 s (8 atoms, 480 k-points) to 53 s (16 atoms, 240 k-points) on 16 vCPUs (AMD EPYC), summing to 33 min.", "phonopy, phonon spectrum and thermal properties from given force constants (8 atoms): 2 s on 4 vCPUs (AMD EPYC).", "phonopy, phonon density of states from given force constants (8 atoms): 2 s on 4 vCPUs (AMD EPYC).", "Together these used 8.8 vCPU-hours."]}}